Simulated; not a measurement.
{"formula": "K2AgZnBr5", "space_group": "Cmc2_1", "property": "orbital make-up of the electronic states", "method": {"name": "r²SCAN+rVV10, with Löwdin's projections of the states", "program": "our DFT code", "known_error": "In our tests on 61 crystals, our DFT code and VASP agreed within 0.05 eV on a centre and 1 point on a share nine times in ten, but another choice of orbitals often changes a share by 10 to 60% of itself, and typically moves a centre by 0.1 eV, or by 0.3 for an early metal's d and 0.7 for a metal's p."}, "notes": ["Our DFT code projects the states on free atoms' orbitals, made orthogonal by Löwdin's method, and our own script averages over energy, so counts and shares are approximate.", "A shell's centre is the mean energy of the middle 80% of its filled states, over all its element's atoms, and its marks are the means around their 10% and 90% points. Its count includes its share of the bonds, so a formally empty shell has one too.", "In our tests against measurement (in arXiv:1505.05245 and arXiv:2007.11150), r²SCAN put the d states of Zn and Cd 1.6 to 3.2 eV too high.", "Energies are from the valence-band top, and states are counted down to −12 eV, or −17 for K 3p, Zn 3d and Br 4p. A shell may have gaps between its marks, so its centre is a mean and needn't be a level. Weight in a distant band can pull a mark far out, and the centre too.", "The shares of the highest filled and the lowest empty state are means over any states that are degenerate with them. Those within 0.3 eV can differ, since a flatter band nearby can outweigh that state.", "These states are calculated without spin–orbit coupling, which would split Br 4p.", "The remaining notes are on the crystal's structure and ground state.", "r²SCAN+rVV10 puts Cu's and Ag's filled d levels too high, so such a compound's gap is typically 1 to 2 eV too narrow, and can close."], "caution": "Some of these results are doubtful; see the notes after them.", "structure": {"cell": {"a": 4.133, "b": 19.179, "c": 13.191}, "sites": [["K", "4a", 0, 0.1272, 0], ["K", "4a", 0, 0.1297, 0.3685], ["Ag", "4a", 0, 0.2257, 0.7145], ["Zn", "4a", 0, 0.4329, 0.1133], ["Br", "4a", 0, 0.0433, 0.7103], ["Br", "4a", 0, 0.2992, 0.3479], ["Br", "4a", 0, 0.3124, 0.0596], ["Br", "4a", 0, 0.3644, 0.6847], ["Br", "4a", 0, 0.4951, 0.9559]], "relaxed_in": "r²SCAN+rVV10", "starting_structure": "a calculated one from the Alexandria database"}, "values": {"filled_shells": {"K 3p": {"electrons_per_atom": 6.0, "centre_eV": -12.66, "lower_mark_eV": -12.8, "upper_mark_eV": -12.5}, "Ag 4d": {"electrons_per_atom": 9.9, "centre_eV": -1.96, "lower_mark_eV": -3.1, "upper_mark_eV": -0.4}, "Zn 3d": {"electrons_per_atom": 10.0, "centre_eV": -6.69, "lower_mark_eV": -6.9, "upper_mark_eV": -6.2}, "Br 4p": {"electrons_per_atom": 5.7, "centre_eV": -2.27, "lower_mark_eV": -4.0, "upper_mark_eV": -0.8}}, "shares_within_0.3_eV_of_the_valence_band_top_percent": {"Br 4p": 59, "Ag 4d": 39, "the rest": 2}, "shares_within_0.3_eV_of_the_conduction_band_bottom_percent": {"Br 4p": 19, "the rest": 80}, "shares_of_the_highest_filled_state_percent": {"Br 4p": 63, "Ag 4d": 36, "the rest": 1}, "shares_of_the_lowest_empty_state_percent": {"Br 4p": 16, "the rest": 84}}, "ground_state": {"method": "r²SCAN+rVV10", "program": "our DFT code", "energy_above_hull_meV_per_atom": 24, "magnetic_order": "none"}, "notes_on_the_results": {"notes": ["The highest energy at which K 3p holds most of the states is −12.42 eV, and the next band begins 5.45 eV above that.", "The rest of the states lies in shells that aren't named, such as most elements' outer s, or in no orbital, as between the atoms. At the conduction-band bottom it is so large that the named shells are a poor description. Most metals' empty p shells aren't projected on, so their neighbours' counts and shares take in part of that weight."]}, "run_times": {"this_property": ["Our DFT code, r²SCAN+rVV10 single point with density of states (18 atoms, 108 k-points, 980-point k-mesh for the density of states): 4.1 min on 16 vCPUs (Intel Xeon)."]}}